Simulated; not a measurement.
{"formula": "YMg2Ga3", "space_group": "P-3m1", "property": "relaxed structure and formation energy", "method": {"name": "r²SCAN", "program": "dft", "known_error": "On alloys and other crystals with few anions or none in our tests, it missed measured formation enthalpies by 0.05 eV per atom and volumes by 1.5% on average. Its competing phases and elements may have used any of our builds. Put on one zero, their energies agreed within 0.13 meV per atom in nine of ten, but about one magnetic run in fifty ended in another state."}, "notes": ["A learned potential took the relaxation's first steps, and DFT finished it. No distortion of lower symmetry was looked for, except any that an order of spins or orbitals brings, so the crystal may be unstable against one.", "The hull is built from a list of measured and predicted phases of these elements, in the same method. Most of those were relaxed by a learned potential and then loosely by DFT, which in a few left the potential's cell as it was.", "In our tests the cohesive energies of 22 transition metals missed by 0.4 eV per atom on average, and a compound carries its elements' errors in proportion.", "The states at the Fermi level are averaged over about 0.1 eV.", "A label such as Ga1 counts that element's sites, in the structure's order.", "The formation energy is relative to hcp Y (ferromagnetic in r²SCAN, unlike the real metal; the moments lower that metal by about 40 meV per Y atom), hcp Mg and α-Ga.", "Our list of phases has no other structure of this formula, so none was compared."], "structure": {"cell": {"a": 4.744, "c": 6.161}, "sites": [["Y", "1a", 0, 0, 0], ["Mg", "2d", "1/3", "2/3", 0.3209], ["Ga", "1b", 0, 0, 0.5], ["Ga", "2d", "1/3", "2/3", 0.8021]], "relaxed_in": "r²SCAN", "before_relaxation": {"source": "a calculated one from the Alexandria database", "space_group": "P-3m1", "cell": {"a": 4.784, "c": 6.178}, "sites": [["Y", "1a", 0, 0, 0], ["Mg", "2d", "1/3", "2/3", 0.3171], ["Ga", "1b", 0, 0, 0.5], ["Ga", "2d", "1/3", "2/3", 0.8023]]}}, "values": {"formation_energy_eV_per_atom": -0.343, "energy_above_hull_meV_per_atom": 121, "cohesive_energy_eV_per_atom": 3.02, "band_gap_eV": 0.0, "states_at_fermi_level_per_eV_per_atom": 0.43, "unenhanced_sommerfeld_coefficient_mJ_per_K2_per_mol_of_atoms": 1.01, "density_g_per_cm3": 4.79, "volume_Å3_per_atom": 20.01, "magnetic_order": "none", "dimensions_of_bonding": 3, "is_polar": false, "nearest_neighbours_Å": {"Mg–Ga": 2.84, "Y–Ga": 3.0}, "neighbours": {"Y": "8 Ga (6 at 3.00 and 2 at 3.08 Å) and 6 Mg at 3.38 Å", "Mg": "8 Ga at 2.84 to 3.20 Å and 3 Y at 3.38 Å", "Ga1": "6 Mg at 2.95 Å, 2 Y at 3.08 Å and 6 Ga at 3.31 Å", "Ga2": "5 Mg (3 at 2.84, 1 at 2.96 and 1 at 3.20 Å), 3 Y at 3.00 Å and 3 Ga at 3.31 Å"}, "shortest_distances_of_other_pairs_Å": {"Mg–Mg": 3.52}, "lowest_mixture_of_other_formulas": [{"formula": "Mg2Ga", "space_group": "P-62c", "share_of_atoms": 0.5, "formation_energy_eV_per_atom": -0.154, "structure_is_from": "the Materials Project"}, {"formula": "YGa2", "space_group": "P6/mmm", "share_of_atoms": 0.5, "formation_energy_eV_per_atom": -0.773, "structure_is_from": "the Materials Project"}], "energy_above_that_mixture_meV_per_atom": 121}, "notes_on_the_results": {"notes": ["No moments survive from a start with parallel spins."]}, "run_times": {"relaxation_and_ground_state": ["The learned potential PET-MAD, first guess at the structure, which DFT may not use (6 atoms): 8 s on 4 vCPUs (Intel Xeon).", "r²SCAN single point, 4 runs (6 atoms): from 7 s (288 k-points, light settings) to 13 s (864 k-points) on 4 vCPUs (Intel Xeon), summing to 45 s.", "r²SCAN relaxation (6 atoms, 384 k-points, 6 steps): 24 s on 4 vCPUs (Intel Xeon).", "r²SCAN relaxation (6 atoms, 864 k-points, 4 steps): 6 s on 16 vCPUs (AMD EPYC).", "r²SCAN single point with band energies (6 atoms, 525 k-points, bands at 227 k-points): 17 s on 4 vCPUs (Intel Xeon).", "Together these used 7.9 vCPU-minutes."]}}